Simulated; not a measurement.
{"formula": "K4Cr2O7", "space_group": "C2", "property": "refractive index and optical absorption", "method": {"name": "r²SCAN+U by independent particles, moved to HSE06's gap, without excitons, local fields, phonons or spin–orbit coupling", "program": "dft", "known_error": "We have no test on magnets, and in our tests on 54 other crystals with direct gaps over 1.2 eV, it missed the refractive index measured below the gap by 3% on average."}, "notes": ["The onsets share the error of HSE06's gap. In our tests on 44 magnetic insulators of 3d metals, HSE06 missed the measured gap, mostly an edge of absorption, by 0.7 eV on average, and was usually too wide.", "Coordinates of k are in the reciprocal axes of the conventional cell.", "The remaining notes are on the crystal's structure and ground state.", "r²SCAN+U can choose the wrong magnetic order, or give one to a crystal that really has none.", "With a U, an order of the d orbitals can distort a crystal far more than it really does."], "caution": "Some of these results are doubtful; see the notes after them.", "structure": {"cell": {"a": 10.167, "b": 6.218, "c": 7.153, "beta": 102.74}, "sites": [["K", "2a", 0, 0, 0], ["K", "2b", 0, 0.9962, 0.5], ["K", "4c", 0.1754, 0.5159, 0.704], ["Cr", "4c", 0.136, 0.5016, 0.1993], ["O", "2a", 0, 0.5437, 0], ["O", "4c", 0.0909, 0.2809, 0.3069], ["O", "4c", 0.1355, 0.7163, 0.3389], ["O", "4c", 0.2202, 0.9487, 0.8663]], "relaxed_in": "r²SCAN+U (U = 1 eV on Cr)", "starting_structure": "a guess, made by putting other elements into another crystal's structure, and relaxing or resizing it with learned potentials"}, "values": {"refractive_index_at_long_wavelengths": 1.92, "electronic_permittivity": 3.7, "refractive_index_at_589_nm": 2.25, "refractive_index_at_589_nm_by_polarisation": {"at 17° from b": 1.88, "at 40° from a": 1.88, "at 49° from c": 2.86}, "birefringence_at_long_wavelengths": 0.323, "birefringence_at_589_nm": 0.981, "abbe_number": null, "onset_of_direct_absorption_at_1_per_μm_eV": 2.38, "onset_above_band_gap_eV": 0.0, "onset_of_direct_absorption_at_10_per_μm_eV": 2.44, "direct_absorption_at_589_nm_per_μm": 0, "efficiency_of_an_ideal_solar_cell_0.5_μm_thick_by_direct_absorption_percent": 10.8}, "ground_state": {"method": "r²SCAN+U", "program": "dft", "energy_above_hull_meV_per_atom": 59, "magnetic_order": "ferromagnetic", "kind_of_order_is_decided_in_this_method": false}, "notes_on_the_results": {"notes": ["Every transition is moved up by 1.71 eV, which makes the least direct gap 2.38 eV, as in HSE06. That is also its band gap.", "The transition across r²SCAN+U's least direct gap, at the zone-boundary point k = (1, 0, 0), is weak: its Kane energy 2|p|²/m is 0.12 eV, as a mean over polarisations. No transition at that point up to 3.0 eV higher has a mean Kane energy of 1 eV. But absorption is strong just above that gap, so the transition across the least direct gap doesn't describe the edge.", "Some polarisation reaches 1 per μm at 2.38 eV, and at 2.47 eV all of them do, a spread of 0.09 eV. The first polarisation lies at 51° from c and the last at 32° from a, 84° apart.", "Up to 9 eV, the mean ε₂, smoothed by 0.1 eV, has 6 peaks, of which the lowest in energy and the most prominent are 7.9 at 2.6 eV, 1.5 at 4.8 eV, 2.8 at 5.8 eV and 4.0 at 8.7 eV.", "The mean index rises by 1.5081 from 656 to 486 nm, for an Abbe number of 0.8, which doesn't count, since the crystal absorbs at or near those wavelengths.", "Sunlight (AM1.5G) offers 7.7 mA/cm² above the band gap of 2.38 eV, of which a film 500 nm thick on a mirror, with no reflection at its front, absorbs 5.6. With only the radiative loss of a perfect absorber with that gap, a film's efficiency would be 10.8%. That is as uncertain as the absorption near the edge.", "The shift exceeds the gap that it corrects, so the strength of the absorption near the edge is uncertain. Where that absorption is strong, the index is uncertain too, even at long wavelengths. In a magnet one shift for all transitions is crude, and those within an ion's own shell, which colour many such crystals, are missing.", "The remaining notes are on the crystal's structure and ground state.", "The crystal's relaxation began in space group C2/m with 13 atoms in the primitive cell, and didn't keep that symmetry.", "The magnetic order is undecided, since the lowest states are too close to rank with confidence.", "The gap depends on the order: in r²SCAN+U and on the same k-points, another state, with opposed spins and no net moment, has a gap that is 0.10 eV wider.", "In our tests on oxides of tetravalent or pentavalent Cr, so narrow a gap in r²SCAN with a U was typically a quarter of HSE06's. So it may be several times too narrow, though the only one that we could set against measurement was too wide."]}, "run_times": {"this_property": ["HSE06 single point with band energies (13 atoms, 48 k-points, bands at 6 k-points, spin-polarised): 2.3 min on 16 vCPUs (Intel Xeon).", "r²SCAN+U single point with independent-particle optics (13 atoms, 210 k-points, 109 bands, k·p interpolation between the k-points, spin-polarised): 81 s on 16 vCPUs (Intel Xeon).", "r²SCAN+U single point with independent-particle optics (13 atoms, 210 k-points, 1 k-point for the optics, 28 empty bands, spin-polarised): 1.9 min on 16 vCPUs (Intel Xeon).", "Together these used 87 vCPU-minutes."]}}